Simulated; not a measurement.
{"formula": "Sc3Co8Sn", "space_group": "P3m1", "property": "relaxed structure and formation energy", "method": {"name": "r²SCAN", "program": "dft", "known_error": "On magnetic metals in our tests, it missed measured formation enthalpies by 0.08 eV per atom and volumes by 2% on average. Its competing phases and elements may have used any of our builds. Put on one zero, their energies agreed within 0.13 meV per atom in nine of ten, but about one magnetic run in fifty ended in another state."}, "notes": ["A learned potential took the relaxation's first steps, and DFT finished it. No distortion of lower symmetry was looked for, except any that an order of spins or orbitals brings, so the crystal may be unstable against one.", "The values with spin–orbit coupling rest on a further run, with no atom moved and the spins started along c. All the others leave it out.", "The hull is built from a list of measured and predicted phases of these elements, in the same method. Most of those were relaxed by a learned potential and then loosely by DFT, which in a few left the potential's cell as it was.", "In our tests the cohesive energies of 22 transition metals missed by 0.4 eV per atom on average, and a compound carries its elements' errors in proportion.", "The states at the Fermi level are averaged over about 0.1 eV.", "A label such as Sc1 counts that element's sites, in the structure's order.", "The formation energy is relative to hcp Sc (ferromagnetic in r²SCAN, unlike the real metal; the moments lower that metal by about 40 meV per Sc atom), ferromagnetic fcc Co (lower in r²SCAN than its usual form) and grey Sn.", "Our list of phases has no other structure of this formula, so none was compared.", "r²SCAN puts the magnetic metals Cr, Fe and Co too low in energy beside many of their compounds, so one that has been made can seem unstable, most of all where that element is among its competing phases. In our tests, the formation energies of CoSb, Co₂P, Zr₂Co, HfCo₂, FeGe, FeSi and Cr₃Si lay about 0.1 to 0.2 eV per atom above measured ones, but those of Pt's alloys with Cr or Fe (CrPt₃, FePt, FePt₃ and Fe₃Pt) lay about as far below. r²SCAN puts grey tin, the reference for Sn, about 0.1 eV per atom too far below white tin, the metal (against the real difference in Mehl et al., arXiv:2010.07168). So a metal's formation energy can be about 0.1 eV too high for each Sn atom, as our fit to measured intermetallics also finds, with a wide scatter. That changes its energy above the hull only where elemental Sn is a competing phase.", "r²SCAN can give a metal moments that are too large, or that the real one lacks, and can choose the wrong order."], "caution": "Some of these results are doubtful; see the notes after them.", "values": {"formation_energy_eV_per_atom": -0.232, "energy_above_hull_meV_per_atom": 27, "cohesive_energy_eV_per_atom": 4.66, "band_gap_eV": 0.0, "states_at_fermi_level_per_eV_per_atom": 0.74, "unenhanced_sommerfeld_coefficient_mJ_per_K2_per_mol_of_atoms": 1.74, "density_g_per_cm3": 7.28, "volume_Å3_per_atom": 13.78, "magnetic_order": "ferromagnetic", "kind_of_order_is_decided_in_this_method": true, "net_moment_μB_per_formula_unit": 11.26, "formation_energy_with_spin_orbit_eV_per_atom": -0.232, "band_gap_with_spin_orbit_eV": 0.0, "states_at_fermi_level_with_spin_orbit_per_eV_per_atom": 0.75, "dimensions_of_bonding": 3, "is_polar": true, "nearest_neighbours_Å": {"Co–Co": 2.4, "Sc–Co": 2.81, "Co–Sn": 2.85}, "neighbours": {"Sc1": "12 Co (3 at 2.84, 6 at 2.88 and 3 at 2.89 Å), 3 Sn at 2.96 Å and 1 Sc at 3.06 Å", "Sc2": "12 Co (3 at 2.84, 6 at 2.85 and 3 at 2.88 Å) and 4 Sc (3 at 3.01 and 1 at 3.06 Å)", "Sc3": "12 Co (6 at 2.81, 3 at 2.87 and 3 at 2.95 Å), 1 Sn at 2.99 Å and 3 Sc at 3.01 Å", "Co1": "6 Co (3 at 2.42 and 3 at 2.49 Å) and 6 Sc (3 at 2.84 and 3 at 2.87 Å) [icosahedron]", "Co2": "6 Co (3 at 2.46 and 3 at 2.51 Å), 3 Sc at 2.84 Å and 3 Sn at 2.85 Å [icosahedron]", "Co3": "6 Co at 2.40 to 2.46 Å, 5 Sc (2 at 2.85, 2 at 2.88 and 1 at 2.95 Å) and 1 Sn at 2.88 Å [icosahedron]", "Co4": "6 Co at 2.41 to 2.51 Å, 4 Sc (2 at 2.81, 1 at 2.88 and 1 at 2.89 Å) and 2 Sn at 2.89 Å [icosahedron]", "Sn": "12 Co (3 at 2.85, 3 at 2.88 and 6 at 2.89 Å) and 4 Sc (3 at 2.96 and 1 at 2.99 Å)"}, "lowest_mixture_of_other_formulas": [{"formula": "Co", "share_of_atoms": 0.444}, {"formula": "ScCo2", "space_group": "Fd-3m", "share_of_atoms": 0.333, "formation_energy_eV_per_atom": -0.275, "structure_is_from": "the Materials Project"}, {"formula": "Sc5Sn3", "space_group": "P6_3/mcm", "share_of_atoms": 0.222, "formation_energy_eV_per_atom": -0.753, "structure_is_from": "the Materials Project"}], "energy_above_that_mixture_meV_per_atom": 27}, "structure": {"cell": {"a": 4.851, "c": 8.113}, "sites": [["Sc", "1a", 0, 0, 0], ["Sc", "1a", 0, 0, 0.3778], ["Sc", "1b", "1/3", "2/3", 0.5127], ["Co", "1c", "2/3", "1/3", 0.435], ["Co", "1c", "2/3", "1/3", 0.9442], ["Co", "3d", 0.4983, 0.5017, 0.1924], ["Co", "3d", 0.8346, 0.1654, 0.6883], ["Sn", "1b", "1/3", "2/3", 0.8811]], "relaxed_in": "r²SCAN", "before_relaxation": {"source": "a calculated one from the Alexandria database", "space_group": "P3m1", "cell": {"a": 4.85, "c": 8.037}, "sites": [["Sc", "1a", 0, 0, 0], ["Sc", "1a", 0, 0, 0.3728], ["Sc", "1b", "1/3", "2/3", 0.5107], ["Co", "1c", "2/3", "1/3", 0.4313], ["Co", "1c", "2/3", "1/3", 0.9362], ["Co", "3d", 0.4971, 0.5029, 0.1894], ["Co", "3d", 0.8354, 0.1646, 0.6863], ["Sn", "1b", "1/3", "2/3", 0.8783]]}}, "notes_on_the_results": {"notes": ["The relaxed crystal is itself among the listed phases, one from Alexandria.", "In its magnetic order, a distortion strains the crystal by up to 0.5% and shifts atoms by up to 0.04 Å, which is averaged out in the structure that is given."]}, "run_times": {"relaxation_and_ground_state": ["The learned potential PET-OMat, first guess at the structure, which DFT may not use (12 atoms): 11 s on 4 vCPUs (AMD EPYC).", "r²SCAN single point, 2 runs (12 atoms, spin-polarised): 23 s (75 k-points) and 1.8 min (320 k-points, light settings) on 4 vCPUs.", "r²SCAN single point (12 atoms, 320 k-points, spin-polarised, light settings): 96 s on 16 vCPUs (Intel Xeon 6975P-C).", "r²SCAN relaxation, 4 runs (spin-polarised): from 79 s (12 atoms, 288 k-points, 7 steps) to 13 min (12 atoms, 288 k-points, 13 steps) on 4 vCPUs (Intel Xeon), summing to 20 min.", "r²SCAN relaxation (12 atoms, 504 k-points, spin-polarised, 3 steps): 6 s on one H100 GPU.", "r²SCAN single point, 21 runs: from 21 s (12 atoms, 320 k-points, light settings) to 6.1 min (24 atoms, 192 k-points, spin-polarised, light settings) on 4 vCPUs, summing to 34 min.", "r²SCAN single point, with its SCF unconverged (12 atoms, 320 k-points, spin-polarised, light settings): 16 min on 4 vCPUs (Intel Xeon Platinum 8124M).", "r²SCAN single point with band energies (12 atoms, 504 k-points, bands at 369 k-points, spin-polarised): 9.8 min on 4 vCPUs (Intel Xeon Platinum 8488C).", "r²SCAN single point with density of states (12 atoms, 108 k-points, 864-point k-mesh for the density of states, spin-polarised): 5 s on one H100 GPU.", "r²SCAN+SOC single point with density of states (12 atoms, 108 k-points, 864-point k-mesh for the density of states): 8 s on one H100 GPU.", "Together these used 5.9 vCPU-hours and 19 s of an H100."]}}